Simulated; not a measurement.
{"formula": "Ti2VO6", "space_group": "P4_2/mnm", "property": "phonon spectrum", "method": {"name": "harmonic phonons by finite displacements in r²SCAN+U", "program": "Our DFT code for the forces and phonopy 4.13 for the interpolation, with our own scripts for the force constants and sums", "known_error": "In our tests of r²SCAN, 11 of 136 crystals with a measured structure had an imaginary mode, and in 7 crystals whose lowest mode was at 20i to 73i cm⁻¹, VASP's lay within 9 cm⁻¹ of it."}, "notes": ["The force constants are from frozen waves at 8 distinct wavevectors, on a superlattice that is at least 9 Å across.", "Its magnetic state has less symmetry than its space group, as has any distortion that comes with it, which can split modes, and where it makes two kinds of one named point, the softer is listed.", "The LO–TO splitting is from Born charges and ε∞ found by perturbation theory in our DFT code with PBEsol+U, on the crystal as relaxed in PBEsol+U, with a U of 2.4 eV on V, so the longitudinal modes and the highest frequency are less sure than the rest.", "The zone's boundary is listed only where a wave doubles the cell.", "The dispersion's lines are in the reciprocal axes of the conventional cell, and run from Γ up to the wave that doubles the primitive cell. A point with * is interpolated, which is least sure for the lowest branches, and can make a real mode imaginary. At ζ = 0 the longitudinal modes have their shift for that direction. On a superlattice under 10 Å across, a low mode with * can be off by half or more, as one was in our test of HfVGe. The moments make some equivalent directions unlike. Each line is only one of those, and its indices don't say which.", "A negative frequency is an imaginary one.", "The remaining notes are on the crystal's structure and ground state.", "r²SCAN+U can choose the wrong magnetic order, or give one to a crystal that really has none.", "A U can give moments to a compound with one d electron that really has none, as it does the metal SrVO₃, and VO₂, whose ions really pair."], "caution": "Some of these results are doubtful; see the notes after them.", "values": {"has_imaginary_modes": true, "most_imaginary_frequency_cm-1": -159, "most_imaginary_at": "Γ", "highest_frequency_cm-1": 818, "optical_frequencies_at_gamma_cm-1": [-159, -159, 85, 85, 126, 148, 177, 177, 204, 227, 234, 297, 297, 299, 299, 314, 314, 315, 315, 328, 346, 356, 379, 379, 384, 384, 385, 393, 393, 413, 413, 439, 440, 454, 455, 467, 467, 494, 504, 504, 509, 524, 536, 536, 571, 581, 696, 718, 723, 751, 817], "frequencies_at_zone_boundary_cm-1": {"Z": [-144, -144, 75, 75, 122, 122, 145, 145, 169, 169, 186, 186, 233, 233, 251, 251, 256, 256, 310, 310, 322, 322, 364, 364, 373, 373, 408, 408, 414, 414, 423, 423, 433, 433, 435, 435, 464, 464, 472, 472, 503, 503, 528, 528, 533, 533, 572, 572, 688, 688, 732, 732, 796, 796], "M": [-126, -126, 84, 84, 113, 113, 131, 131, 207, 207, 219, 219, 250, 250, 294, 294, 297, 297, 323, 323, 330, 330, 338, 338, 350, 350, 358, 358, 362, 362, 387, 387, 420, 420, 420, 420, 421, 421, 451, 451, 472, 472, 493, 493, 516, 516, 568, 568, 719, 719, 735, 735, 780, 780], "A": [-124, -124, 90, 90, 157, 157, 195, 195, 229, 229, 234, 234, 242, 242, 265, 265, 274, 274, 288, 288, 306, 306, 308, 308, 320, 320, 348, 348, 373, 373, 422, 422, 432, 432, 441, 441, 450, 450, 455, 455, 481, 481, 482, 482, 516, 516, 555, 555, 703, 703, 758, 758, 770, 770], "R": [-90, -90, 126, 126, 148, 148, 162, 162, 211, 211, 214, 214, 244, 244, 267, 267, 274, 274, 317, 317, 320, 320, 326, 326, 336, 336, 344, 344, 393, 393, 397, 397, 428, 428, 468, 468, 479, 479, 482, 482, 487, 487, 536, 536, 549, 549, 560, 560, 674, 674, 767, 767, 785, 785], "X": [-75, -74, 103, 103, 156, 156, 194, 194, 196, 196, 211, 211, 257, 257, 263, 263, 283, 283, 286, 286, 288, 288, 325, 325, 338, 338, 388, 388, 389, 389, 397, 397, 453, 453, 463, 463, 463, 463, 475, 475, 491, 491, 514, 514, 556, 556, 559, 559, 712, 712, 712, 713, 812, 812]}, "dispersion_cm-1": {"(ζ, 0, 0)": {"ζ = 0": [-159, 0, 0, 0, 85, 85, 118, 126, 148, 177, 204, 227, 234, 286, 297, 297, 299, 313, 314, 315, 315, 328, 346, 356, 367, 379, 379, 383, 384, 393, 393, 407, 413, 438, 439, 440, 455, 467, 467, 487, 494, 504, 504, 509, 524, 536, 571, 581, 696, 718, 723, 751, 782, 817], "ζ = 1/4*": [-98, 81, 90, 93, 115, 129, 133, 146, 186, 197, 223, 228, 231, 236, 259, 265, 272, 287, 287, 292, 296, 340, 342, 355, 358, 371, 372, 401, 401, 406, 407, 412, 428, 431, 434, 434, 462, 472, 472, 473, 490, 497, 502, 519, 526, 548, 575, 578, 695, 715, 719, 740, 794, 817], "ζ = 1/2": [-73, -73, 103, 103, 156, 156, 194, 194, 196, 196, 211, 211, 257, 257, 263, 263, 283, 283, 286, 286, 288, 288, 325, 325, 338, 338, 387, 387, 389, 389, 397, 397, 452, 452, 463, 463, 463, 463, 475, 475, 491, 491, 514, 514, 556, 556, 559, 559, 711, 711, 712, 712, 811, 811]}, "(ζ, ζ, 0)": {"ζ = 0": [-159, 0, 0, 0, 85, 85, 118, 126, 148, 177, 204, 227, 234, 286, 297, 297, 299, 313, 314, 315, 315, 328, 346, 356, 367, 379, 379, 383, 384, 393, 393, 407, 413, 438, 439, 440, 455, 467, 467, 487, 494, 504, 504, 509, 524, 536, 571, 581, 696, 718, 723, 751, 782, 817], "ζ = 1/4*": [-103, -43, 91, 94, 109, 112, 159, 190, 197, 205, 219, 220, 223, 234, 261, 264, 281, 297, 303, 306, 309, 316, 347, 348, 351, 356, 368, 380, 383, 392, 405, 408, 416, 419, 431, 432, 454, 471, 474, 480, 482, 498, 502, 509, 511, 556, 563, 563, 702, 706, 729, 741, 804, 809], "ζ = 1/2": [-126, -126, 84, 84, 113, 113, 131, 131, 207, 207, 219, 219, 250, 250, 294, 294, 297, 297, 323, 323, 330, 330, 338, 338, 350, 350, 358, 358, 362, 362, 387, 387, 420, 420, 420, 420, 421, 421, 451, 451, 472, 472, 493, 493, 516, 516, 568, 568, 719, 719, 735, 735, 780, 780]}, "(0, 0, ζ)": {"ζ = 0": [-159, -159, 0, 0, 0, 85, 85, 126, 148, 177, 177, 227, 234, 297, 297, 299, 299, 314, 314, 315, 315, 328, 346, 356, 379, 379, 382, 384, 385, 393, 393, 413, 413, 439, 440, 454, 455, 467, 467, 494, 504, 504, 507, 524, 536, 536, 571, 581, 696, 707, 718, 723, 755, 817], "ζ = 1/4*": [-152, -152, 51, 51, 93, 93, 95, 153, 162, 171, 171, 196, 263, 263, 268, 270, 279, 279, 305, 318, 318, 346, 346, 347, 382, 382, 385, 405, 405, 405, 406, 417, 417, 435, 447, 449, 449, 469, 469, 482, 503, 503, 521, 528, 532, 532, 570, 578, 688, 702, 721, 729, 773, 811], "ζ = 1/2": [-144, -144, 75, 75, 122, 122, 145, 145, 169, 169, 186, 186, 233, 233, 251, 251, 256, 256, 310, 310, 322, 322, 364, 364, 373, 373, 408, 408, 414, 414, 423, 423, 433, 433, 435, 435, 464, 464, 472, 472, 503, 503, 528, 528, 533, 533, 572, 572, 688, 688, 732, 732, 796, 796]}}, "density_of_states": {"bin_width_cm-1": 50, "percent_of_modes": [0, 2, 6, 6, 9, 10, 9, 10, 10, 13, 6, 4, 0, 2, 4, 4, 1], "percent_imaginary": 3.1}, "mean_frequency_cm-1": null, "zero_point_energy_meV_per_atom": null, "vibrational_entropy_J_per_K_mol_atoms": null, "isochoric_heat_capacity_J_per_K_mol_atoms": null}, "structure": {"cell": {"a": 4.549, "c": 8.904}, "sites": [["Ti", "4e", 0, 0, 0.3308], ["V", "2a", 0, 0, 0], ["O", "4f", 0.2968, 0.2968, 0], ["O", "8j", 0.3043, 0.3043, 0.3332]], "relaxed_in": "r²SCAN+U (U = 1.4 eV on Ti and 1 eV on V)", "starting_structure": "a calculated one from the Alexandria database"}, "ground_state": {"method": "r²SCAN+U", "program": "our DFT code", "energy_above_hull_meV_per_atom": 21, "magnetic_order": "antiferromagnetic"}, "notes_on_the_results": {"notes": ["There are imaginary modes at 8 of the 8 wavevectors that were calculated. The lowest calculated mode is 159i cm⁻¹ at Γ. It has 39% of its kinetic energy on O, 39% on V and 23% on Ti, and moves the atoms mostly perpendicular to c. V moves furthest. So the crystal would distort at 0 K, unless zero-point motion prevents it. Heat can make such a structure stable, which harmonic phonons can't show.", "The optical frequencies at Γ are without the shift of the longitudinal modes, which takes none above the highest.", "The sums over the modes don't count as values, since they need every mode to be real. With every imaginary mode, which is 3.1% of all, taken as a real one of the same size, the sums over the zone give a mean frequency of 380 cm⁻¹, a zero-point energy of 70.7 meV per atom, and at 298 K an entropy of 17.3 and a heat capacity of 18.6 J/(K·mol of atoms). The lowest gap in the spectrum runs from 582 to 674 cm⁻¹.", "The forces are those of its calculated antiferromagnetic order at 0 K."]}, "run_times": {"this_property": ["Our DFT code, r²SCAN+U single point, 132 runs (spin-polarised): from 61 s (36 atoms, 64 k-points) to 4.4 min (72 atoms, 32 k-points) on 16 vCPUs (AMD EPYC), summing to 5.5 h.", "Our DFT code, PBEsol+U single point, 2 runs (36 atoms, 24 k-points, spin-polarised): 33 to 46 s each on 4 vCPUs (AMD EPYC).", "Our DFT code, PBEsol+U single point (36 atoms, 108 k-points, spin-polarised): 22 s on 16 vCPUs (AMD EPYC).", "Our DFT code, PBEsol+U search for the lowest filling of the orbitals (36 atoms, 8 k-points, spin-polarised, light settings): 3.5 min on 4 vCPUs (AMD EPYC).", "Our DFT code, PBEsol+U relaxation (36 atoms, 24 k-points, spin-polarised, 7 steps): 20 s on 16 vCPUs (AMD EPYC).", "Our DFT code, PBEsol+U single point with band energies, 3 runs (36 atoms, 108 k-points, spin-polarised): from 26 s (bands at 8 k-points) to 54 s (bands at 46 k-points) on 16 vCPUs (AMD EPYC), summing to 2.1 min.", "Our DFT code, PBEsol+U DFPT permittivity and Born charges with their ground state (36 atoms, 72 k-points, 288-point k-mesh for the field's response in a reduced basis, spin-polarised): 8.5 min on 32 vCPUs (AMD EPYC).", "phonopy, phonon spectrum and thermal properties from given force constants (18 atoms): 10 s on 4 vCPUs (Intel Xeon).", "phonopy, phonon density of states from given force constants (18 atoms): 3 s on 4 vCPUs (Intel Xeon).", "phonopy, phonon dispersion from given force constants (18 atoms): 2 s on 4 vCPUs (Intel Xeon).", "Together these used 94 vCPU-hours."]}}